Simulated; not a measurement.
{"material": "CuAl on InGaAs₂(001)", "family": "metallic compounds on III–V and II–VI semiconductors", "design": {"semiconductor": "InGaAs2", "face": "(001)", "contact": "CuAl"}, "name": "CuAl on InGaAs₂(001)", "semiconductor": "InGaAs2", "semiconductor_face": "(001)", "contact": "CuAl", "contact_structure": "relaxed from COD 9017528", "contact_space_group": "C2/m", "spin": "none, so any magnetic order is left out", "terminating_element": null, "segregated_element": null, "method": "Periodic cells of alternating semiconductor and contact, each with two interfaces and its own orientation of the contact, which takes the strain. The learned potential PET-MAD chose each cell's endings and arrangement. Our DFT code then relaxed all but the semiconductor's middle in r²SCAN (PAW, 480 eV). A barrier joins r²SCAN's Fermi level to the bulk's HSE06 band edges through the electrostatic potential in that middle, with spin–orbit coupling in the valence edge. It and the interface energy are means of the cell's two interfaces. The interface energy is against the bulk semiconductor and the strained contact, whose strain energy is the learned potential's, at the chemical potentials given, and against the pure element for any added atoms. A relaxation has settled once its forces are under 0.12 eV/Å and the next step promises under 0.03 eV, or once they are under 0.35 eV/Å and two steps have gained under 0.03 eV.", "check_against_measurements": {"summary": "This method failed its comparison with measurements on such contacts. Against 47 published barriers of cleanly laid contacts on III–V crystals, nearly all pure metals and two on an antimony-covered face, it was 0.30 eV off (root mean square), and 0.19 eV too low on average. The difference between two contacts on one crystal was 0.22 eV off, which is worse than the 0.17 eV of predicting none, though the difference between two semiconductors under one metal did beat that. These compounds, the ordered alloys and interface energies are unchecked. So these values are this method's, and aren't known to be a real contact's.", "properties": {}}, "notes": ["arsenic's chemical potential is against its layers as r²SCAN relaxed them, which lie much further apart than in grey arsenic", "every interface is clean and at 0 K; the search lets the outer 3 to 4 Å of each crystal mix, which for a reactive metal can take up most or all of the contact, as that may be only 11 Å thick", "the search is short and can miss the lowest arrangement, and the barriers have no image lowering or band bending", "the k-mesh is shifted to leave out the zone's centre, so states at a band's very edge aren't sampled; a negative barrier means that the Fermi level lies in the band, and its size is rough", "VASP supplied the band edges' small steps from the k-mesh to the true extrema, and the spin–orbit shift", "InGaAs₂ is an ordered crystal, which stands for the alloy with equal parts"], "caution": "Some of these results are doubtful; see the notes after them.", "electron_barrier_eV": -0.15, "hole_barrier_eV": 0.67, "hse06_band_gap_eV": 0.52, "interface_energy_J_per_m2": 0.83, "values_are": "means over the cells", "cells_without_a_result": 0, "barrier_standard_error_eV": 0.07, "barrier_standard_error_is": "from the 0.14 eV by which such a contact's cells usually scatter", "chemical_potentials_against_the_elements_eV": {"In": -0.53, "Ga": -0.53, "As": -0.26, "Cu": -0.24, "Al": -0.24}, "cells": [{"contact_face": "(001)", "contact_strains_percent": [4.0, 2.2], "area_angstrom2": 103.5, "formula": "Al46As60Cu41Ga30In24", "electron_barrier_eV": -0.17, "hole_barrier_eV": 0.69, "interface_energy_J_per_m2": 0.76, "rough_electron_barriers_at_the_semiconductors_upper_and_lower_faces_from_the_field_in_its_middle_eV": [-0.06, -0.28], "k_mesh": [4, 2, 1], "largest_force_eV_per_angstrom": 0.083, "relaxation_settled": true, "thickest_mixed_layer_angstrom": 0.0, "contact_atoms": 87, "contact_atoms_over_3.6_angstrom_from_the_semiconductors": 61, "structure_from_the_learned_potential": {"lattice_angstrom": [[8.308, 0.0, 0.0], [0.0, 12.462, 0.0], [-0.0, 3.997, 40.43]], "species": ["Cu", "Cu", "Cu", "Cu", "Al", "Cu", "Cu", "Cu", "Cu", "Al", "Al", "Al", "Cu", "Cu", "Cu", "Cu", "Cu", "Al", "Cu", "Cu", "Al", "Al", "Al", "Al", "Al", "As", "As", "As", "As", "As", "As", "Ga", "Ga", "Ga", "Ga", "Ga", "Ga", "As", "As", "As", "As", "As", "As", "In", "In", "In", "In", "In", "In", "As", "As", "As", "As", "As", "As", "Ga", "Ga", "Ga", "Ga", "Ga", "Ga", "As", "As", "As", "As", "As", "As", "In", "In", "In", "In", "In", "In", "As", "As", "As", "As", "As", "As", "Ga", "Ga", "Ga", "Ga", "Ga", "Ga", "As", "As", "As", "As", "As", "As", "In", "In", "In", "In", "In", "In", "As", "As", "As", "As", "As", "As", "Ga", "Ga", "Ga", "Ga", "Ga", "Ga", "As", "As", "As", "As", "As", "As", "In", "In", "In", "In", "In", "In", "As", "As", "As", "As", "As", "As", "Ga", "Ga", "Ga", "Ga", "Ga", "Ga", "As", "As", "As", "As", "As", "As", "Cu", "Cu", "Al", "Al", "Al", "Al", "Al", "Al", "Al", "Al", "Cu", "Cu", "Cu", "Cu", "Al", "Al", "Al", "Al", "Al", "Cu", "Al", "Al", "Cu", "Al", "Cu", "Cu", "Cu", "Cu", "Cu", "Cu", "Al", "Al", "Al", "Al", "Cu", "Cu", "Cu", "Cu", "Cu", "Cu", "Cu", "Cu", "Al", "Al", "Al", "Al", "Al", "Al", "Al", "Al", "Cu", "Cu", "Cu", "Cu", "Al", "Al", "Al", "Al", "Al", "Al", "Al", "Al"], "cartesian_positions_angstrom": [[4.153, 0.011, -17.548], [-0.001, 0.119, -17.537], [2.094, 6.279, -17.344], [6.211, 6.278, -17.344], [0.001, 10.372, -16.579], [6.235, 8.911, -16.45], [2.072, 8.908, -16.448], [4.15, 2.796, -16.426], [-0.003, 2.721, -16.437], [4.154, 10.308, -16.263], [6.245, 4.143, -16.11], [2.058, 4.144, -16.109], [2.075, 11.978, -16.07], [6.233, 11.975, -16.069], [4.153, 5.606, -15.923], [-0.003, 5.656, -15.913], [-0.002, 8.456, -15.048], [4.155, 0.423, -15.118], [6.242, 1.942, -14.892], [2.07, 1.943, -14.892], [-0.0, 0.271, -15.021], [2.107, 6.892, -14.872], [6.204, 6.895, -14.874], [6.302, 10.207, -14.374], [2.003, 10.213, -14.374], [8.313, 2.11, -13.408], [4.158, 2.116, -13.378], [4.157, 6.361, -13.424], [0.003, 6.312, -13.413], [4.153, 10.372, -13.077], [8.307, 10.4, -12.931], [4.16, 4.257, -12.002], [0.004, 4.202, -11.96], [4.159, 0.121, -11.822], [0.004, 0.193, -11.749], [4.156, 8.285, -11.771], [8.31, 8.236, -11.724], [6.225, 4.163, -10.601], [2.094, 4.163, -10.602], [6.221, 0.034, -10.459], [2.097, 0.033, -10.46], [6.222, 8.256, -10.423], [2.091, 8.256, -10.423], [6.22, 2.12, -8.888], [6.232, 10.396, -8.874], [2.088, 2.119, -8.888], [2.076, 10.395, -8.873], [6.227, 6.167, -8.86], [2.08, 6.166, -8.86], [-0.0, 10.386, -7.292], [8.309, 2.101, -7.311], [8.308, 6.21, -7.292], [4.154, 10.386, -7.292], [4.155, 2.101, -7.294], [4.154, 6.21, -7.285], [0.0, 0.0, -5.92], [8.308, 4.154, -5.92], [8.308, 8.308, -5.92], [4.154, 12.462, -5.92], [4.154, 4.154, -5.92], [4.154, 8.308, -5.92], [6.231, 0.0, -4.557], [6.231, 4.154, -4.557], [6.231, 8.308, -4.557], [2.077, 12.462, -4.557], [2.077, 4.154, -4.557], [2.077, 8.308, -4.557], [6.231, 10.385, -2.96], [6.231, 2.077, -2.96], [6.231, 6.231, -2.96], [2.077, 10.385, -2.96], [2.077, 2.077, -2.96], [2.077, 6.231, -2.96], [0.0, 10.385, -1.363], [8.308, 2.077, -1.363], [8.308, 6.231, -1.363], [4.154, 10.385, -1.363], [4.154, 2.077, -1.363], [4.154, 6.231, -1.363], [0.0, 0.0, 0.0], [8.308, 4.154, 0.0], [8.308, 8.308, 0.0], [4.154, 12.462, 0.0], [4.154, 4.154, 0.0], [4.154, 8.308, 0.0], [6.231, 0.0, 1.363], [6.231, 4.154, 1.363], [6.231, 8.308, 1.363], [2.077, 12.462, 1.363], [2.077, 4.154, 1.363], [2.077, 8.308, 1.363], [6.231, 10.385, 2.96], [6.231, 2.077, 2.96], [6.231, 6.231, 2.96], [2.077, 10.385, 2.96], [2.077, 2.077, 2.96], [2.077, 6.231, 2.96], [0.0, 10.385, 4.557], [8.308, 2.077, 4.557], [8.308, 6.231, 4.557], [4.154, 10.385, 4.557], [4.154, 2.077, 4.557], [4.154, 6.231, 4.557], [0.0, 0.0, 5.92], [8.308, 4.154, 5.92], [8.308, 8.308, 5.92], [4.154, 12.462, 5.92], [4.154, 4.154, 5.92], [4.154, 8.308, 5.92], [6.226, -0.026, 7.304], [6.23, 4.175, 7.288], [6.23, 8.297, 7.288], [2.084, 12.436, 7.304], [2.078, 4.174, 7.288], [2.078, 8.297, 7.288], [2.083, 2.084, 8.841], [6.219, 2.085, 8.842], [2.088, 10.348, 8.899], [6.216, 10.348, 8.899], [2.061, 6.242, 8.907], [6.238, 6.242, 8.907], [8.307, 2.117, 10.424], [4.152, 2.125, 10.459], [-0.002, 10.31, 10.5], [4.15, 6.25, 10.508], [8.304, 6.252, 10.532], [4.153, 10.276, 10.544], [8.306, 0.004, 11.661], [4.15, 12.452, 11.675], [8.31, 4.151, 11.854], [4.153, 4.199, 11.87], [8.303, 8.29, 11.971], [4.148, 8.214, 12.021], [6.236, 0.039, 13.138], [2.07, 0.042, 13.139], [6.235, 4.178, 13.239], [2.074, 4.184, 13.241], [6.257, 8.241, 13.444], [2.039, 8.243, 13.444], [2.045, 10.505, 14.506], [6.239, 10.503, 14.507], [6.234, 2.132, 14.604], [2.068, 2.137, 14.605], [6.82, 6.053, 14.79], [1.47, 6.057, 14.791], [8.3, 12.252, 14.987], [4.146, 12.227, 15.007], [4.148, 9.627, 15.582], [8.302, 9.686, 15.7], [6.226, 8.324, 15.98], [2.069, 8.325, 15.981], [4.15, 1.986, 15.981], [8.304, 1.991, 15.99], [8.304, 4.506, 16.56], [4.15, 4.468, 16.57], [2.097, 10.943, 16.901], [6.203, 10.943, 16.902], [4.15, 7.554, 17.282], [6.194, 6.058, 17.226], [2.074, 1.452, 17.276], [6.229, 1.451, 17.275], [2.105, 6.059, 17.227], [8.304, 7.544, 17.324], [8.304, 12.421, 17.574], [4.149, 12.43, 17.593], [8.305, 2.503, 18.387], [2.078, 8.702, 18.447], [4.151, 2.487, 18.39], [6.222, 8.704, 18.446], [8.306, 10.27, 18.694], [2.074, 4.059, 18.59], [4.151, 10.271, 18.708], [6.228, 4.058, 18.59], [8.305, 5.566, 18.902], [2.072, 11.869, 19.115], [4.15, 5.582, 18.91], [6.229, 11.869, 19.116], [8.305, 8.175, 19.913], [2.073, 1.955, 19.835], [4.151, 8.164, 19.899], [6.23, 1.955, 19.834], [8.307, 0.476, 20.201], [2.077, 6.625, 20.072], [4.153, 0.462, 20.216], [6.229, 6.626, 20.07], [8.305, 3.593, 20.557], [2.068, 9.8, 20.681], [4.152, 3.609, 20.531], [6.232, 9.799, 20.681], [2.077, 12.378, 21.539], [4.152, 6.127, 21.449], [6.226, 12.378, 21.539], [8.305, 6.135, 21.437], [2.13, 2.463, 22.161], [4.148, 8.651, 22.288], [6.172, 2.462, 22.161], [8.302, 8.64, 22.312], [2.094, 5.632, 22.852], [4.154, 11.796, 22.91], [6.211, 5.631, 22.854], [8.307, 11.707, 22.796]]}, "structure_relaxed_in_r2scan": {"lattice_angstrom": [[8.308, 0.0, 0.0], [0.0, 12.462, 0.0], [-0.004, 4.002, 40.47]], "species": ["Cu", "Cu", "Cu", "Cu", "Al", "Cu", "Cu", "Cu", "Cu", "Al", "Al", "Al", "Cu", "Cu", "Cu", "Cu", "Cu", "Al", "Cu", "Cu", "Al", "Al", "Al", "Al", "Al", "As", "As", "As", "As", "As", "As", "Ga", "Ga", "Ga", "Ga", "Ga", "Ga", "As", "As", "As", "As", "As", "As", "In", "In", "In", "In", "In", "In", "As", "As", "As", "As", "As", "As", "Ga", "Ga", "Ga", "Ga", "Ga", "Ga", "As", "As", "As", "As", "As", "As", "In", "In", "In", "In", "In", "In", "As", "As", "As", "As", "As", "As", "Ga", "Ga", "Ga", "Ga", "Ga", "Ga", "As", "As", "As", "As", "As", "As", "In", "In", "In", "In", "In", "In", "As", "As", "As", "As", "As", "As", "Ga", "Ga", "Ga", "Ga", "Ga", "Ga", "As", "As", "As", "As", "As", "As", "In", "In", "In", "In", "In", "In", "As", "As", "As", "As", "As", "As", "Ga", "Ga", "Ga", "Ga", "Ga", "Ga", "As", "As", "As", "As", "As", "As", "Cu", "Cu", "Al", "Al", "Al", "Al", "Al", "Al", "Al", "Al", "Cu", "Cu", "Cu", "Cu", "Al", "Al", "Al", "Al", "Al", "Cu", "Al", "Al", "Cu", "Al", "Cu", "Cu", "Cu", "Cu", "Cu", "Cu", "Al", "Al", "Al", "Al", "Cu", "Cu", "Cu", "Cu", "Cu", "Cu", "Cu", "Cu", "Al", "Al", "Al", "Al", "Al", "Al", "Al", "Al", "Cu", "Cu", "Cu", "Cu", "Al", "Al", "Al", "Al", "Al", "Al", "Al", "Al"], "cartesian_positions_angstrom": [[4.155, -0.02, -17.632], [0.001, 0.109, -17.625], [2.095, 6.29, -17.381], [6.214, 6.29, -17.381], [0.001, 10.415, -16.554], [6.235, 8.911, -16.465], [2.075, 8.909, -16.464], [4.155, 2.88, -16.512], [0.0, 2.741, -16.525], [4.155, 10.352, -16.283], [6.264, 4.156, -16.129], [2.044, 4.157, -16.129], [2.084, 11.978, -16.067], [6.226, 11.977, -16.067], [4.155, 5.586, -15.936], [0.0, 5.689, -15.923], [0.001, 8.409, -15.112], [4.155, 0.616, -15.311], [6.247, 1.939, -14.82], [2.063, 1.939, -14.82], [0.001, 0.414, -15.185], [2.108, 6.868, -14.89], [6.203, 6.869, -14.89], [6.308, 10.189, -14.379], [2.001, 10.19, -14.379], [8.309, 2.096, -13.358], [4.154, 2.084, -13.331], [4.156, 6.364, -13.415], [0.002, 6.335, -13.397], [4.154, 10.354, -13.062], [8.309, 10.369, -12.912], [4.158, 4.247, -12.027], [0.003, 4.207, -11.979], [4.155, 0.094, -11.822], [0.001, 0.162, -11.759], [4.155, 8.274, -11.765], [8.31, 8.234, -11.701], [6.223, 4.161, -10.601], [2.092, 4.161, -10.602], [6.218, 0.022, -10.446], [2.092, 0.022, -10.446], [6.215, 8.248, -10.401], [2.095, 8.248, -10.401], [6.222, 2.122, -8.903], [6.232, 10.386, -8.873], [2.088, 2.122, -8.903], [2.077, 10.386, -8.873], [6.226, 6.153, -8.869], [2.084, 6.152, -8.869], [0.0, 10.384, -7.278], [8.309, 2.096, -7.302], [8.309, 6.211, -7.28], [4.154, 10.385, -7.277], [4.154, 2.097, -7.287], [4.155, 6.208, -7.271], [0.0, 0.0, -5.92], [8.308, 4.154, -5.92], [8.308, 8.308, -5.92], [4.154, 12.462, -5.92], [4.154, 4.154, -5.92], [4.154, 8.308, -5.92], [6.231, 0.0, -4.557], [6.231, 4.154, -4.557], [6.231, 8.308, -4.557], [2.077, 12.462, -4.557], [2.077, 4.154, -4.557], [2.077, 8.308, -4.557], [6.231, 10.385, -2.96], [6.231, 2.077, -2.96], [6.231, 6.231, -2.96], [2.077, 10.385, -2.96], [2.077, 2.077, -2.96], [2.077, 6.231, -2.96], [0.0, 10.385, -1.363], [8.308, 2.077, -1.363], [8.308, 6.231, -1.363], [4.154, 10.385, -1.363], [4.154, 2.077, -1.363], [4.154, 6.231, -1.363], [0.0, 0.0, 0.0], [8.308, 4.154, 0.0], [8.308, 8.308, 0.0], [4.154, 12.462, 0.0], [4.154, 4.154, 0.0], [4.154, 8.308, 0.0], [6.231, 0.0, 1.363], [6.231, 4.154, 1.363], [6.231, 8.308, 1.363], [2.077, 12.462, 1.363], [2.077, 4.154, 1.363], [2.077, 8.308, 1.363], [6.231, 10.385, 2.96], [6.231, 2.077, 2.96], [6.231, 6.231, 2.96], [2.077, 10.385, 2.96], [2.077, 2.077, 2.96], [2.077, 6.231, 2.96], [0.0, 10.385, 4.557], [8.308, 2.077, 4.557], [8.308, 6.231, 4.557], [4.154, 10.385, 4.557], [4.154, 2.077, 4.557], [4.154, 6.231, 4.557], [0.0, 0.0, 5.92], [8.308, 4.154, 5.92], [8.308, 8.308, 5.92], [4.154, 12.462, 5.92], [4.154, 4.154, 5.92], [4.154, 8.308, 5.92], [6.225, -0.022, 7.292], [6.23, 4.179, 7.274], [6.23, 8.297, 7.271], [2.082, 12.44, 7.292], [2.077, 4.179, 7.274], [2.078, 8.297, 7.271], [2.087, 2.09, 8.845], [6.218, 2.09, 8.845], [2.09, 10.348, 8.898], [6.214, 10.348, 8.898], [2.066, 6.246, 8.909], [6.238, 6.246, 8.909], [8.307, 2.11, 10.408], [4.152, 2.141, 10.448], [-0.002, 10.309, 10.482], [4.152, 6.252, 10.492], [8.306, 6.254, 10.509], [4.152, 10.277, 10.53], [8.305, -0.004, 11.665], [4.151, 12.461, 11.669], [8.307, 4.15, 11.841], [4.152, 4.21, 11.881], [8.306, 8.287, 11.968], [4.151, 8.214, 12.022], [6.228, 0.064, 13.121], [2.074, 0.064, 13.121], [6.243, 4.191, 13.218], [2.061, 4.192, 13.219], [6.258, 8.248, 13.406], [2.044, 8.249, 13.406], [2.055, 10.515, 14.506], [6.246, 10.514, 14.506], [6.236, 2.146, 14.598], [2.066, 2.147, 14.598], [6.863, 6.07, 14.766], [1.436, 6.071, 14.765], [8.303, 12.231, 15.093], [4.149, 12.225, 15.086], [4.15, 9.662, 15.699], [8.305, 9.674, 15.729], [6.228, 8.305, 15.965], [2.073, 8.304, 15.964], [4.151, 2.01, 15.982], [8.305, 2.004, 15.996], [8.305, 4.477, 16.598], [4.151, 4.472, 16.604], [2.08, 10.954, 16.913], [6.221, 10.955, 16.912], [4.151, 7.535, 17.316], [6.199, 6.037, 17.194], [2.075, 1.427, 17.272], [6.227, 1.427, 17.272], [2.103, 6.037, 17.194], [8.305, 7.532, 17.346], [8.305, 12.432, 17.609], [4.151, 12.427, 17.602], [8.305, 2.476, 18.388], [2.079, 8.686, 18.441], [4.151, 2.469, 18.382], [6.223, 8.687, 18.442], [8.305, 10.274, 18.725], [2.076, 4.052, 18.587], [4.151, 10.284, 18.752], [6.226, 4.052, 18.587], [8.306, 5.562, 18.921], [2.075, 11.862, 19.16], [4.151, 5.567, 18.941], [6.227, 11.862, 19.16], [8.305, 8.176, 19.934], [2.073, 1.949, 19.862], [4.151, 8.16, 19.915], [6.229, 1.949, 19.862], [8.305, 0.48, 20.192], [2.078, 6.615, 20.051], [4.151, 0.474, 20.201], [6.225, 6.615, 20.051], [8.305, 3.561, 20.528], [2.056, 9.793, 20.68], [4.151, 3.564, 20.513], [6.244, 9.793, 20.68], [2.076, 12.392, 21.566], [4.152, 6.114, 21.445], [6.226, 12.392, 21.565], [8.306, 6.119, 21.422], [2.102, 2.487, 22.175], [4.15, 8.695, 22.279], [6.201, 2.487, 22.175], [8.304, 8.662, 22.321], [2.099, 5.646, 22.891], [4.151, 11.81, 22.957], [6.204, 5.645, 22.891], [8.305, 11.746, 22.82]]}}, {"contact_face": "(20-1)", "contact_strains_percent": [4.0, 2.2], "area_angstrom2": 103.5, "formula": "Al56As60Cu53Ga30In24", "electron_barrier_eV": -0.27, "hole_barrier_eV": 0.78, "interface_energy_J_per_m2": 0.78, "k_mesh": [4, 2, 1], "largest_force_eV_per_angstrom": 0.063, "relaxation_settled": true, "thickest_mixed_layer_angstrom": 0.0, "contact_atoms": 109, "contact_atoms_over_3.6_angstrom_from_the_semiconductors": 82, "structure_from_the_learned_potential": {"lattice_angstrom": [[8.308, 0.0, 0.0], [0.0, 12.462, 0.0], [-2.079, 2.15, 43.389]], "species": ["Al", "Cu", "Al", "Cu", "Al", "Al", "Al", "Al", "Cu", "Cu", "Al", "Al", "Cu", "Cu", "Cu", "Cu", "Cu", "Cu", "Cu", "Cu", "Cu", "Al", "Al", "Al", "Al", "Al", "Al", "Al", "Al", "Al", "As", "As", "As", "As", "As", "As", "Ga", "Ga", "Ga", "Ga", "Ga", "Ga", "As", "As", "As", "As", "As", "As", "In", "In", "In", "In", "In", "In", "As", "As", "As", "As", "As", "As", "Ga", "Ga", "Ga", "Ga", "Ga", "Ga", "As", "As", "As", "As", "As", "As", "In", "In", "In", "In", "In", "In", "As", "As", "As", "As", "As", "As", "Ga", "Ga", "Ga", "Ga", "Ga", "Ga", "As", "As", "As", "As", "As", "As", "In", "In", "In", "In", "In", "In", "As", "As", "As", "As", "As", "As", "Ga", "Ga", "Ga", "Ga", "Ga", "Ga", "As", "As", "As", "As", "As", "As", "In", "In", "In", "In", "In", "In", "As", "As", "As", "As", "As", "As", "Ga", "Ga", "Ga", "Ga", "Ga", "Ga", "As", "As", "As", "As", "As", "As", "Al", "Al", "Cu", "Cu", "Al", "Al", "Cu", "Cu", "Al", "Al", "Al", "Cu", "Cu", "Cu", "Cu", "Cu", "Cu", "Cu", "Cu", "Al", "Al", "Al", "Al", "Al", "Al", "Al", "Al", "Al", "Al", "Al", "Al", "Cu", "Cu", "Cu", "Cu", "Cu", "Cu", "Cu", "Cu", "Al", "Al", "Al", "Al", "Cu", "Cu", "Cu", "Cu", "Al", "Al", "Al", "Al", "Cu", "Cu", "Cu", "Cu", "Cu", "Cu", "Cu", "Cu", "Al", "Al", "Al", "Al", "Al", "Al", "Al", "Al", "Al", "Al", "Al", "Al", "Cu", "Cu", "Cu", "Cu", "Cu", "Cu", "Cu", "Cu"], "cartesian_positions_angstrom": [[6.203, 10.931, -17.75], [8.271, 0.165, -17.726], [8.302, 7.825, -17.648], [4.234, 0.136, -17.637], [6.231, 1.798, -17.638], [8.299, 4.868, -17.554], [2.102, 11.08, -17.562], [4.163, 4.879, -17.536], [2.085, 6.37, -17.498], [6.223, 6.358, -17.495], [2.087, 1.647, -17.506], [4.161, 7.879, -17.422], [8.277, 10.349, -16.482], [2.069, 4.108, -16.399], [6.238, 4.076, -16.367], [0.004, 2.544, -16.364], [4.148, 2.57, -16.334], [2.004, 8.588, -16.27], [4.159, 10.207, -16.288], [6.291, 8.603, -16.27], [6.345, 0.065, -15.931], [3.474, 0.17, -15.354], [0.617, 0.161, -15.373], [6.194, 6.253, -14.987], [2.106, 6.222, -14.979], [8.294, 8.361, -14.882], [6.243, 2.235, -14.725], [2.062, 2.51, -14.665], [2.043, 10.359, -14.639], [6.28, 10.474, -14.637], [4.154, 6.273, -13.476], [8.307, 6.224, -13.428], [4.158, 2.097, -13.271], [8.303, 2.096, -13.244], [4.161, 10.403, -13.241], [0.005, 10.34, -13.07], [4.154, 4.281, -11.954], [4.153, 8.243, -11.939], [0.011, 4.18, -11.832], [4.151, 0.015, -11.836], [8.31, 8.196, -11.773], [0.014, 0.071, -11.748], [6.207, 4.19, -10.539], [2.111, 4.199, -10.528], [6.197, 8.268, -10.51], [2.114, 8.266, -10.506], [6.217, 0.014, -10.473], [2.103, 0.011, -10.456], [6.228, 10.358, -8.897], [6.224, 2.118, -8.892], [2.08, 10.352, -8.89], [2.085, 2.123, -8.887], [6.221, 6.226, -8.866], [2.087, 6.23, -8.86], [-0.002, 10.38, -7.307], [8.308, 2.089, -7.308], [8.307, 6.229, -7.294], [4.156, 10.38, -7.3], [4.156, 2.088, -7.296], [4.156, 6.226, -7.277], [0.0, 0.0, -5.92], [8.308, 4.154, -5.92], [8.308, 8.308, -5.92], [4.154, 12.462, -5.92], [4.154, 4.154, -5.92], [4.154, 8.308, -5.92], [6.231, 0.0, -4.557], [6.231, 4.154, -4.557], [6.231, 8.308, -4.557], [2.077, 12.462, -4.557], [2.077, 4.154, -4.557], [2.077, 8.308, -4.557], [6.231, 10.385, -2.96], [6.231, 2.077, -2.96], [6.231, 6.231, -2.96], [2.077, 10.385, -2.96], [2.077, 2.077, -2.96], [2.077, 6.231, -2.96], [0.0, 10.385, -1.363], [8.308, 2.077, -1.363], [8.308, 6.231, -1.363], [4.154, 10.385, -1.363], [4.154, 2.077, -1.363], [4.154, 6.231, -1.363], [0.0, 0.0, 0.0], [8.308, 4.154, 0.0], [8.308, 8.308, 0.0], [4.154, 12.462, 0.0], [4.154, 4.154, 0.0], [4.154, 8.308, 0.0], [6.231, 0.0, 1.363], [6.231, 4.154, 1.363], [6.231, 8.308, 1.363], [2.077, 12.462, 1.363], [2.077, 4.154, 1.363], [2.077, 8.308, 1.363], [6.231, 10.385, 2.96], [6.231, 2.077, 2.96], [6.231, 6.231, 2.96], [2.077, 10.385, 2.96], [2.077, 2.077, 2.96], [2.077, 6.231, 2.96], [0.0, 10.385, 4.557], [8.308, 2.077, 4.557], [8.308, 6.231, 4.557], [4.154, 10.385, 4.557], [4.154, 2.077, 4.557], [4.154, 6.231, 4.557], [0.0, 0.0, 5.92], [8.308, 4.154, 5.92], [8.308, 8.308, 5.92], [4.154, 12.462, 5.92], [4.154, 4.154, 5.92], [4.154, 8.308, 5.92], [6.231, -0.02, 7.297], [6.235, 4.145, 7.301], [6.232, 8.322, 7.3], [2.078, 12.442, 7.297], [2.074, 4.145, 7.301], [2.076, 8.322, 7.3], [2.062, 6.238, 8.858], [6.234, 2.055, 8.868], [6.238, 6.238, 8.858], [2.067, 2.055, 8.868], [2.089, 10.385, 8.914], [6.215, 10.385, 8.913], [4.151, 6.243, 10.453], [4.151, 2.012, 10.476], [8.305, 2.01, 10.5], [8.305, 6.282, 10.495], [8.307, 10.409, 10.526], [4.153, 10.379, 10.555], [4.146, 4.134, 11.692], [8.299, 4.145, 11.698], [4.156, 8.273, 11.867], [0.003, 8.367, 11.892], [4.151, 12.453, 11.929], [8.305, 12.428, 11.954], [2.072, 4.129, 13.148], [6.221, 4.129, 13.149], [6.234, 8.237, 13.334], [2.081, 8.236, 13.333], [2.085, 12.446, 13.385], [6.219, 12.446, 13.385], [2.063, 2.187, 14.678], [6.236, 2.187, 14.678], [2.126, 10.317, 14.71], [6.176, 10.316, 14.712], [6.265, 6.045, 14.721], [2.041, 6.044, 14.722], [8.298, 4.149, 14.873], [4.139, 4.112, 14.886], [4.153, 8.875, 14.972], [4.152, 11.605, 15.308], [-0.002, 10.689, 15.852], [4.152, 6.367, 16.083], [4.151, 1.854, 16.105], [1.962, 0.06, 16.115], [6.341, 0.061, 16.116], [6.252, 8.115, 16.126], [2.051, 8.116, 16.128], [8.305, 1.944, 16.127], [-0.001, 6.337, 16.14], [6.073, 10.381, 17.349], [2.227, 10.384, 17.355], [4.151, 4.253, 17.348], [8.306, 4.242, 17.36], [2.073, 2.15, 17.466], [6.234, 2.154, 17.464], [8.307, 8.329, 17.521], [4.152, 8.212, 17.644], [6.254, 6.219, 17.736], [2.051, 6.22, 17.74], [-0.003, 0.098, 17.826], [4.152, 0.041, 17.847], [6.22, 4.06, 18.976], [2.083, 4.06, 18.977], [8.307, 10.32, 18.904], [4.148, 10.262, 19.025], [8.307, 2.379, 18.976], [4.151, 2.343, 18.944], [2.067, 8.582, 19.052], [6.235, 8.58, 19.048], [8.309, 4.834, 20.244], [4.151, 4.836, 20.235], [2.066, 11.053, 20.272], [6.24, 11.055, 20.244], [8.307, 0.066, 20.292], [4.148, 0.066, 20.312], [2.071, 6.31, 20.307], [6.229, 6.311, 20.299], [6.231, 1.559, 20.299], [2.076, 1.555, 20.305], [8.308, 7.787, 20.337], [4.152, 7.776, 20.404], [6.233, 4.053, 21.562], [2.073, 4.037, 21.568], [8.312, 10.241, 21.566], [4.145, 10.256, 21.61], [8.31, 2.334, 21.567], [4.149, 2.339, 21.561], [2.066, 8.568, 21.622], [6.238, 8.569, 21.615], [2.066, 6.423, 22.839], [6.237, 6.424, 22.827], [4.139, 0.155, 22.8], [8.317, 0.164, 22.807], [8.312, 4.281, 23.027], [4.154, 4.315, 22.994], [2.058, 10.48, 23.091], [6.249, 10.54, 23.015], [6.219, 2.184, 23.18], [2.09, 2.183, 23.23], [8.293, 8.427, 23.303], [4.163, 8.423, 23.308], [8.31, 6.259, 24.469], [4.146, 6.269, 24.458], [2.036, 12.49, 24.443], [6.257, 12.51, 24.394], [2.064, 4.542, 24.455], [6.245, 4.553, 24.433], [4.143, 10.742, 24.49], [8.315, 10.784, 24.531]]}, "structure_relaxed_in_r2scan": {"lattice_angstrom": [[8.308, 0.0, 0.0], [0.0, 12.462, 0.0], [-2.083, 2.109, 43.423]], "species": ["Al", "Cu", "Al", "Cu", "Al", "Al", "Al", "Al", "Cu", "Cu", "Al", "Al", "Cu", "Cu", "Cu", "Cu", "Cu", "Cu", "Cu", "Cu", "Cu", "Al", "Al", "Al", "Al", "Al", "Al", "Al", "Al", "Al", "As", "As", "As", "As", "As", "As", "Ga", "Ga", "Ga", "Ga", "Ga", "Ga", "As", "As", "As", "As", "As", "As", "In", "In", "In", "In", "In", "In", "As", "As", "As", "As", "As", "As", "Ga", "Ga", "Ga", "Ga", "Ga", "Ga", "As", "As", "As", "As", "As", "As", "In", "In", "In", "In", "In", "In", "As", "As", "As", "As", "As", "As", "Ga", "Ga", "Ga", "Ga", "Ga", "Ga", "As", "As", "As", "As", "As", "As", "In", "In", "In", "In", "In", "In", "As", "As", "As", "As", "As", "As", "Ga", "Ga", "Ga", "Ga", "Ga", "Ga", "As", "As", "As", "As", "As", "As", "In", "In", "In", "In", "In", "In", "As", "As", "As", "As", "As", "As", "Ga", "Ga", "Ga", "Ga", "Ga", "Ga", "As", "As", "As", "As", "As", "As", "Al", "Al", "Cu", "Cu", "Al", "Al", "Cu", "Cu", "Al", "Al", "Al", "Cu", "Cu", "Cu", "Cu", "Cu", "Cu", "Cu", "Cu", "Al", "Al", "Al", "Al", "Al", "Al", "Al", "Al", "Al", "Al", "Al", "Al", "Cu", "Cu", "Cu", "Cu", "Cu", "Cu", "Cu", "Cu", "Al", "Al", "Al", "Al", "Cu", "Cu", "Cu", "Cu", "Al", "Al", "Al", "Al", "Cu", "Cu", "Cu", "Cu", "Cu", "Cu", "Cu", "Cu", "Al", "Al", "Al", "Al", "Al", "Al", "Al", "Al", "Al", "Al", "Al", "Al", "Cu", "Cu", "Cu", "Cu", "Cu", "Cu", "Cu", "Cu"], "cartesian_positions_angstrom": [[6.207, 10.917, -17.771], [8.249, 0.169, -17.782], [8.302, 7.805, -17.687], [4.264, 0.135, -17.709], [6.231, 1.815, -17.666], [8.296, 4.87, -17.534], [2.107, 11.084, -17.557], [4.165, 4.893, -17.533], [2.084, 6.362, -17.513], [6.224, 6.356, -17.511], [2.092, 1.64, -17.524], [4.16, 7.859, -17.459], [8.273, 10.368, -16.513], [2.066, 4.122, -16.373], [6.235, 4.085, -16.339], [-0.002, 2.516, -16.428], [4.15, 2.58, -16.427], [2.006, 8.569, -16.272], [4.169, 10.197, -16.401], [6.284, 8.591, -16.267], [6.365, 0.066, -15.944], [3.574, 0.196, -15.42], [0.666, 0.157, -15.469], [6.209, 6.24, -14.973], [2.084, 6.235, -14.964], [8.298, 8.367, -14.918], [6.233, 2.225, -14.714], [2.071, 2.457, -14.685], [2.072, 10.371, -14.665], [6.248, 10.469, -14.635], [4.149, 6.282, -13.463], [8.302, 6.218, -13.397], [4.158, 2.103, -13.236], [8.301, 2.116, -13.217], [4.158, 10.388, -13.184], [0.004, 10.338, -13.071], [4.147, 4.283, -11.963], [4.146, 8.23, -11.924], [0.002, 4.186, -11.822], [4.153, 0.018, -11.829], [8.313, 8.198, -11.772], [0.003, 0.079, -11.758], [6.199, 4.192, -10.522], [2.106, 4.196, -10.512], [6.196, 8.267, -10.49], [2.111, 8.261, -10.477], [6.218, 0.011, -10.452], [2.091, 0.01, -10.446], [6.23, 10.358, -8.899], [6.223, 2.119, -8.897], [2.076, 10.358, -8.895], [2.084, 2.118, -8.896], [6.221, 6.223, -8.87], [2.087, 6.221, -8.858], [-0.002, 10.38, -7.29], [8.308, 2.089, -7.295], [8.305, 6.229, -7.277], [4.154, 10.381, -7.289], [4.154, 2.085, -7.282], [4.157, 6.226, -7.262], [0.0, 0.0, -5.92], [8.308, 4.154, -5.92], [8.308, 8.308, -5.92], [4.154, 12.462, -5.92], [4.154, 4.154, -5.92], [4.154, 8.308, -5.92], [6.231, 0.0, -4.557], [6.231, 4.154, -4.557], [6.231, 8.308, -4.557], [2.077, 12.462, -4.557], [2.077, 4.154, -4.557], [2.077, 8.308, -4.557], [6.231, 10.385, -2.96], [6.231, 2.077, -2.96], [6.231, 6.231, -2.96], [2.077, 10.385, -2.96], [2.077, 2.077, -2.96], [2.077, 6.231, -2.96], [0.0, 10.385, -1.363], [8.308, 2.077, -1.363], [8.308, 6.231, -1.363], [4.154, 10.385, -1.363], [4.154, 2.077, -1.363], [4.154, 6.231, -1.363], [0.0, 0.0, 0.0], [8.308, 4.154, 0.0], [8.308, 8.308, 0.0], [4.154, 12.462, 0.0], [4.154, 4.154, 0.0], [4.154, 8.308, 0.0], [6.231, 0.0, 1.363], [6.231, 4.154, 1.363], [6.231, 8.308, 1.363], [2.077, 12.462, 1.363], [2.077, 4.154, 1.363], [2.077, 8.308, 1.363], [6.231, 10.385, 2.96], [6.231, 2.077, 2.96], [6.231, 6.231, 2.96], [2.077, 10.385, 2.96], [2.077, 2.077, 2.96], [2.077, 6.231, 2.96], [0.0, 10.385, 4.557], [8.308, 2.077, 4.557], [8.308, 6.231, 4.557], [4.154, 10.385, 4.557], [4.154, 2.077, 4.557], [4.154, 6.231, 4.557], [0.0, 0.0, 5.92], [8.308, 4.154, 5.92], [8.308, 8.308, 5.92], [4.154, 12.462, 5.92], [4.154, 4.154, 5.92], [4.154, 8.308, 5.92], [6.231, -0.018, 7.279], [6.236, 4.148, 7.284], [6.231, 8.323, 7.285], [2.078, 12.445, 7.278], [2.072, 4.148, 7.283], [2.077, 8.323, 7.284], [2.06, 6.238, 8.867], [6.238, 2.057, 8.873], [6.246, 6.238, 8.868], [2.067, 2.058, 8.872], [2.096, 10.388, 8.916], [6.212, 10.388, 8.917], [4.153, 6.239, 10.44], [4.152, 2.026, 10.456], [8.307, 2.017, 10.486], [8.309, 6.286, 10.494], [8.309, 10.408, 10.493], [4.154, 10.385, 10.541], [4.151, 4.136, 11.714], [8.304, 4.145, 11.727], [4.158, 8.273, 11.866], [-0.0, 8.381, 11.894], [4.154, 12.47, 11.92], [8.308, 12.424, 11.932], [2.08, 4.137, 13.165], [6.222, 4.136, 13.166], [6.226, 8.25, 13.286], [2.087, 8.251, 13.289], [2.078, 12.462, 13.328], [6.231, 12.459, 13.324], [2.067, 2.168, 14.678], [6.235, 2.164, 14.675], [2.134, 10.344, 14.68], [6.165, 10.344, 14.677], [6.265, 6.106, 14.69], [2.041, 6.104, 14.69], [8.301, 4.168, 14.925], [4.146, 4.126, 14.935], [4.151, 8.938, 15.123], [4.152, 11.674, 15.324], [-0.005, 10.615, 15.916], [4.152, 6.384, 16.075], [4.153, 1.858, 16.096], [1.943, 0.056, 16.174], [6.358, 0.059, 16.182], [6.266, 8.135, 16.173], [2.035, 8.137, 16.167], [8.306, 1.962, 16.119], [-0.001, 6.352, 16.137], [6.04, 10.378, 17.341], [2.258, 10.381, 17.344], [4.151, 4.279, 17.378], [8.31, 4.267, 17.389], [2.068, 2.165, 17.453], [6.236, 2.171, 17.451], [8.306, 8.308, 17.565], [4.149, 8.167, 17.704], [6.264, 6.209, 17.728], [2.039, 6.214, 17.735], [0.003, 0.107, 17.819], [4.144, 0.048, 17.856], [6.222, 4.075, 18.985], [2.083, 4.075, 18.988], [8.308, 10.336, 18.891], [4.147, 10.282, 19.012], [8.306, 2.385, 18.982], [4.152, 2.333, 18.939], [2.067, 8.57, 19.074], [6.235, 8.573, 19.071], [8.307, 4.837, 20.245], [4.152, 4.83, 20.235], [2.066, 11.053, 20.275], [6.237, 11.053, 20.251], [8.311, 0.06, 20.274], [4.15, 0.062, 20.31], [2.078, 6.309, 20.324], [6.225, 6.315, 20.31], [6.232, 1.544, 20.298], [2.073, 1.546, 20.301], [8.308, 7.795, 20.346], [4.149, 7.795, 20.425], [6.235, 4.067, 21.565], [2.073, 4.048, 21.57], [8.311, 10.235, 21.536], [4.146, 10.258, 21.6], [8.305, 2.306, 21.565], [4.152, 2.32, 21.547], [2.063, 8.547, 21.65], [6.24, 8.542, 21.646], [2.056, 6.419, 22.873], [6.247, 6.415, 22.86], [4.137, 0.13, 22.803], [8.319, 0.123, 22.792], [8.307, 4.292, 23.011], [4.154, 4.307, 22.996], [2.048, 10.484, 23.081], [6.255, 10.531, 23.016], [6.228, 2.16, 23.15], [2.077, 2.162, 23.179], [8.295, 8.421, 23.3], [4.165, 8.417, 23.314], [8.31, 6.243, 24.514], [4.143, 6.258, 24.496], [2.034, 12.498, 24.409], [6.265, 12.488, 24.406], [2.057, 4.492, 24.446], [6.25, 4.517, 24.441], [4.139, 10.704, 24.533], [8.314, 10.76, 24.584]]}}, {"contact_face": "(20-1)", "contact_strains_percent": [-1.9, -3.7], "area_angstrom2": 69.0, "formula": "Al37As41Cu30Ga20In16", "electron_barrier_eV": -0.11, "hole_barrier_eV": 0.63, "interface_energy_J_per_m2": 0.88, "k_mesh": [4, 4, 1], "largest_force_eV_per_angstrom": 0.058, "relaxation_settled": true, "thickest_mixed_layer_angstrom": 0.6, "contact_atoms": 67, "contact_atoms_over_3.6_angstrom_from_the_semiconductors": 48, "structure_from_the_learned_potential": {"lattice_angstrom": [[8.308, 0.0, 0.0], [0.0, 8.308, 0.0], [3.517, -0.555, 42.03]], "species": ["Cu", "Al", "Cu", "Cu", "Al", "Al", "Al", "Al", "Al", "Cu", "Cu", "Cu", "Cu", "Cu", "Cu", "Al", "Al", "Al", "Al", "Al", "Al", "Al", "Al", "As", "As", "As", "As", "Ga", "Ga", "Ga", "Ga", "As", "As", "As", "As", "In", "In", "In", "In", "As", "As", "As", "As", "Ga", "Ga", "Ga", "Ga", "As", "As", "As", "As", "In", "In", "In", "In", "As", "As", "As", "As", "Ga", "Ga", "Ga", "Ga", "As", "As", "As", "As", "In", "In", "In", "In", "As", "As", "As", "As", "Ga", "Ga", "Ga", "Ga", "As", "As", "As", "As", "In", "In", "In", "In", "As", "As", "As", "As", "Ga", "Ga", "Ga", "Ga", "As", "As", "As", "As", "Al", "Al", "Al", "As", "Al", "Al", "Al", "Al", "Al", "Cu", "Cu", "Cu", "Cu", "Cu", "Cu", "Al", "Al", "Al", "Al", "Al", "Cu", "Cu", "Al", "Cu", "Cu", "Cu", "Cu", "Cu", "Cu", "Cu", "Al", "Al", "Al", "Al", "Al", "Al", "Al", "Al", "Al", "Cu", "Cu", "Cu", "Cu", "Cu", "Cu"], "cartesian_positions_angstrom": [[2.244, 8.004, -18.248], [7.431, 4.807, -18.157], [4.987, 5.218, -18.134], [7.793, 2.437, -18.11], [5.344, 2.769, -18.088], [2.613, 5.574, -18.076], [8.136, 0.034, -18.071], [1.908, 2.129, -17.985], [4.631, 7.655, -17.985], [6.533, 6.682, -16.856], [0.694, 6.388, -16.841], [3.777, 1.259, -16.664], [6.211, 0.866, -16.637], [3.494, 3.74, -16.633], [1.043, 3.969, -16.473], [1.906, 8.278, -15.845], [7.995, 2.103, -15.578], [4.863, 5.486, -15.583], [7.379, 4.867, -15.288], [5.392, 2.777, -15.237], [7.678, 7.768, -15.113], [1.874, 5.703, -14.755], [2.335, 2.411, -14.753], [3.941, 6.2, -13.422], [8.251, 6.14, -13.2], [0.274, 2.118, -13.191], [4.226, 2.178, -13.186], [4.167, 8.308, -11.988], [4.094, 4.232, -11.861], [0.069, 0.04, -11.838], [8.235, 4.083, -11.739], [6.238, 8.288, -10.572], [2.149, 8.286, -10.508], [2.051, 4.185, -10.455], [6.147, 4.17, -10.455], [6.201, 2.048, -8.908], [2.079, 2.075, -8.896], [6.249, 6.258, -8.886], [2.095, 6.243, -8.855], [0.008, 6.242, -7.289], [8.294, 2.07, -7.316], [4.176, 6.239, -7.287], [4.144, 2.069, -7.295], [0.0, 0.0, -5.92], [8.308, 4.154, -5.92], [4.154, 0.0, -5.92], [4.154, 4.154, -5.92], [6.231, 8.308, -4.557], [6.231, 4.154, -4.557], [2.077, 0.0, -4.557], [2.077, 4.154, -4.557], [6.231, 6.231, -2.96], [6.231, 2.077, -2.96], [2.077, 6.231, -2.96], [2.077, 2.077, -2.96], [0.0, 6.231, -1.363], [8.308, 2.077, -1.363], [4.154, 6.231, -1.363], [4.154, 2.077, -1.363], [0.0, 0.0, 0.0], [8.308, 4.154, 0.0], [4.154, 0.0, 0.0], [4.154, 4.154, 0.0], [6.231, 8.308, 1.363], [6.231, 4.154, 1.363], [2.077, 0.0, 1.363], [2.077, 4.154, 1.363], [6.231, 6.231, 2.96], [6.231, 2.077, 2.96], [2.077, 6.231, 2.96], [2.077, 2.077, 2.96], [0.0, 6.231, 4.557], [8.308, 2.077, 4.557], [4.154, 6.231, 4.557], [4.154, 2.077, 4.557], [0.0, 0.0, 5.92], [8.308, 4.154, 5.92], [4.154, 0.0, 5.92], [4.154, 4.154, 5.92], [6.242, 8.308, 7.294], [6.245, 4.165, 7.302], [2.068, -0.023, 7.296], [2.063, 4.14, 7.292], [2.065, 2.06, 8.871], [6.257, 2.077, 8.877], [2.035, 6.206, 8.893], [6.257, 6.245, 8.902], [4.138, 6.305, 10.439], [4.157, 2.15, 10.432], [0.015, 1.977, 10.525], [-0.0, 6.201, 10.586], [4.133, 0.088, 11.771], [4.238, 4.248, 11.779], [8.269, 4.058, 11.849], [-0.005, 8.262, 12.019], [2.156, 4.13, 13.223], [6.068, 8.182, 13.224], [6.199, 3.867, 13.265], [2.204, 0.139, 13.305], [2.457, 2.167, 14.764], [5.743, 1.759, 14.801], [0.334, 4.698, 15.032], [0.142, 7.231, 15.257], [5.362, 6.972, 15.287], [3.301, 4.991, 15.324], [2.703, 7.565, 15.591], [5.992, 4.36, 15.679], [8.167, 2.196, 15.873], [4.152, 2.999, 16.522], [4.446, 0.544, 16.708], [6.919, 0.26, 16.743], [1.725, 3.408, 16.837], [1.461, 5.854, 16.889], [7.152, 6.104, 16.926], [6.003, 2.138, 18.044], [2.576, 1.467, 18.075], [0.519, 7.748, 18.183], [8.103, 4.193, 18.191], [3.3, 4.92, 18.207], [5.684, 4.557, 18.212], [2.918, 7.384, 18.223], [5.302, 7.018, 18.248], [0.139, 1.809, 18.286], [4.183, 3.042, 19.494], [6.928, 0.294, 19.517], [1.397, 5.839, 19.509], [4.396, 0.56, 19.564], [7.196, 6.078, 19.55], [1.671, 3.296, 19.563], [0.206, 1.855, 20.833], [2.956, 7.401, 20.83], [5.734, 4.62, 20.814], [5.725, 1.852, 21.055], [0.175, 7.376, 21.082], [2.964, 4.613, 21.048], [2.949, 1.843, 21.316], [5.699, 7.371, 21.261], [0.179, 4.597, 21.284], [7.035, 3.156, 22.562], [1.492, 0.378, 22.584], [4.258, 5.915, 22.544], [7.278, 0.645, 22.581], [1.726, 6.171, 22.593], [4.533, 3.394, 22.616]]}, "structure_relaxed_in_r2scan": {"lattice_angstrom": [[8.308, 0.0, 0.0], [0.0, 8.308, 0.0], [3.483, -0.597, 42.102]], "species": ["Cu", "Al", "Cu", "Cu", "Al", "Al", "Al", "Al", "Al", "Cu", "Cu", "Cu", "Cu", "Cu", "Cu", "Al", "Al", "Al", "Al", "Al", "Al", "Al", "Al", "As", "As", "As", "As", "Ga", "Ga", "Ga", "Ga", "As", "As", "As", "As", "In", "In", "In", "In", "As", "As", "As", "As", "Ga", "Ga", "Ga", "Ga", "As", "As", "As", "As", "In", "In", "In", "In", "As", "As", "As", "As", "Ga", "Ga", "Ga", "Ga", "As", "As", "As", "As", "In", "In", "In", "In", "As", "As", "As", "As", "Ga", "Ga", "Ga", "Ga", "As", "As", "As", "As", "In", "In", "In", "In", "As", "As", "As", "As", "Ga", "Ga", "Ga", "Ga", "As", "As", "As", "As", "Al", "Al", "Al", "As", "Al", "Al", "Al", "Al", "Al", "Cu", "Cu", "Cu", "Cu", "Cu", "Cu", "Al", "Al", "Al", "Al", "Al", "Cu", "Cu", "Al", "Cu", "Cu", "Cu", "Cu", "Cu", "Cu", "Cu", "Al", "Al", "Al", "Al", "Al", "Al", "Al", "Al", "Al", "Cu", "Cu", "Cu", "Cu", "Cu", "Cu"], "cartesian_positions_angstrom": [[2.251, 8.01, -18.258], [7.449, 4.824, -18.17], [5.002, 5.208, -18.175], [7.804, 2.431, -18.096], [5.331, 2.755, -18.091], [2.614, 5.559, -18.07], [8.11, 0.002, -18.095], [1.934, 2.148, -18.011], [4.655, 7.665, -18.004], [6.525, 6.66, -16.864], [0.724, 6.399, -16.839], [3.761, 1.238, -16.702], [6.212, 0.865, -16.656], [3.509, 3.741, -16.64], [1.028, 3.944, -16.488], [1.867, 8.319, -15.863], [7.98, 2.108, -15.527], [4.894, 5.443, -15.601], [7.413, 4.899, -15.294], [5.353, 2.737, -15.243], [7.657, 7.762, -15.153], [1.89, 5.626, -14.78], [2.351, 2.411, -14.772], [3.947, 6.173, -13.435], [8.3, 6.165, -13.191], [0.304, 2.138, -13.138], [4.221, 2.17, -13.165], [4.155, 8.291, -12.011], [4.074, 4.224, -11.859], [0.076, 0.049, -11.825], [8.215, 4.101, -11.734], [6.225, 8.282, -10.57], [2.157, 8.282, -10.494], [2.035, 4.195, -10.439], [6.133, 4.187, -10.444], [6.196, 2.05, -8.927], [2.079, 2.076, -8.905], [6.248, 6.264, -8.881], [2.101, 6.245, -8.848], [0.008, 6.243, -7.277], [8.29, 2.068, -7.315], [4.178, 6.24, -7.268], [4.146, 2.069, -7.288], [0.0, 0.0, -5.92], [8.308, 4.154, -5.92], [4.154, 0.0, -5.92], [4.154, 4.154, -5.92], [6.231, 8.308, -4.557], [6.231, 4.154, -4.557], [2.077, 0.0, -4.557], [2.077, 4.154, -4.557], [6.231, 6.231, -2.96], [6.231, 2.077, -2.96], [2.077, 6.231, -2.96], [2.077, 2.077, -2.96], [0.0, 6.231, -1.363], [8.308, 2.077, -1.363], [4.154, 6.231, -1.363], [4.154, 2.077, -1.363], [0.0, 0.0, 0.0], [8.308, 4.154, 0.0], [4.154, 0.0, 0.0], [4.154, 4.154, 0.0], [6.231, 8.308, 1.363], [6.231, 4.154, 1.363], [2.077, 0.0, 1.363], [2.077, 4.154, 1.363], [6.231, 6.231, 2.96], [6.231, 2.077, 2.96], [2.077, 6.231, 2.96], [2.077, 2.077, 2.96], [0.0, 6.231, 4.557], [8.308, 2.077, 4.557], [4.154, 6.231, 4.557], [4.154, 2.077, 4.557], [0.0, 0.0, 5.92], [8.308, 4.154, 5.92], [4.154, 0.0, 5.92], [4.154, 4.154, 5.92], [6.243, 8.314, 7.283], [6.248, 4.178, 7.292], [2.065, -0.018, 7.275], [2.061, 4.147, 7.279], [2.057, 2.06, 8.86], [6.256, 2.088, 8.872], [2.03, 6.217, 8.885], [6.266, 6.256, 8.91], [4.133, 6.322, 10.408], [4.148, 2.163, 10.397], [0.012, 2.005, 10.507], [0.009, 6.243, 10.582], [4.15, 0.104, 11.748], [4.217, 4.263, 11.739], [8.252, 4.091, 11.835], [0.021, 8.314, 12.037], [2.144, 4.149, 13.176], [6.083, 8.223, 13.206], [6.162, 3.852, 13.181], [2.247, 0.174, 13.3], [2.526, 2.215, 14.73], [5.706, 1.764, 14.813], [0.349, 4.734, 15.075], [0.174, 7.268, 15.29], [5.382, 7.005, 15.272], [3.285, 4.967, 15.325], [2.721, 7.572, 15.612], [5.994, 4.357, 15.614], [8.123, 2.244, 15.888], [4.181, 3.002, 16.511], [4.456, 0.515, 16.74], [6.947, 0.274, 16.768], [1.727, 3.371, 16.811], [1.478, 5.852, 16.914], [7.157, 6.085, 16.914], [5.988, 2.115, 18.077], [2.606, 1.471, 18.077], [0.527, 7.733, 18.221], [8.132, 4.197, 18.212], [3.289, 4.884, 18.22], [5.687, 4.541, 18.204], [2.928, 7.364, 18.265], [5.316, 7.017, 18.259], [0.144, 1.805, 18.287], [4.188, 3.033, 19.5], [6.935, 0.286, 19.514], [1.408, 5.835, 19.529], [4.384, 0.534, 19.599], [7.183, 6.055, 19.561], [1.675, 3.27, 19.58], [0.19, 1.84, 20.857], [2.948, 7.384, 20.888], [5.731, 4.588, 20.851], [5.704, 1.833, 21.096], [0.162, 7.357, 21.117], [2.963, 4.59, 21.084], [2.954, 1.826, 21.35], [5.687, 7.358, 21.298], [0.178, 4.571, 21.305], [7.03, 3.141, 22.578], [1.486, 0.371, 22.611], [4.258, 5.888, 22.59], [7.254, 0.608, 22.64], [1.696, 6.133, 22.645], [4.508, 3.357, 22.699]]}}, {"contact_face": "(001)", "contact_strains_percent": [-1.9, -3.7], "area_angstrom2": 69.0, "formula": "Al44As40Cu43Ga20In16", "electron_barrier_eV": -0.06, "hole_barrier_eV": 0.58, "interface_energy_J_per_m2": 0.92, "rough_electron_barriers_at_the_semiconductors_upper_and_lower_faces_from_the_field_in_its_middle_eV": [-0.12, 0.0], "k_mesh": [4, 4, 1], "largest_force_eV_per_angstrom": 0.092, "relaxation_settled": true, "thickest_mixed_layer_angstrom": 0.0, "contact_atoms": 87, "contact_atoms_over_3.6_angstrom_from_the_semiconductors": 70, "structure_from_the_learned_potential": {"lattice_angstrom": [[8.308, 0.0, 0.0], [0.0, 8.308, 0.0], [3.714, -0.651, 45.239]], "species": ["Cu", "Cu", "Cu", "Al", "Al", "Al", "Cu", "Cu", "Cu", "Cu", "Cu", "Cu", "Al", "Al", "Al", "Al", "Al", "As", "As", "As", "As", "Ga", "Ga", "Ga", "Ga", "As", "As", "As", "As", "In", "In", "In", "In", "As", "As", "As", "As", "Ga", "Ga", "Ga", "Ga", "As", "As", "As", "As", "In", "In", "In", "In", "As", "As", "As", "As", "Ga", "Ga", "Ga", "Ga", "As", "As", "As", "As", "In", "In", "In", "In", "As", "As", "As", "As", "Ga", "Ga", "Ga", "Ga", "As", "As", "As", "As", "In", "In", "In", "In", "As", "As", "As", "As", "Ga", "Ga", "Ga", "Ga", "As", "As", "As", "As", "Cu", "Al", "Al", "Al", "Al", "Al", "Cu", "Al", "Cu", "Cu", "Cu", "Cu", "Cu", "Al", "Al", "Al", "Cu", "Cu", "Cu", "Cu", "Cu", "Cu", "Al", "Al", "Al", "Al", "Al", "Al", "Cu", "Cu", "Cu", "Al", "Al", "Al", "Al", "Al", "Al", "Cu", "Cu", "Cu", "Cu", "Cu", "Cu", "Al", "Al", "Al", "Cu", "Cu", "Cu", "Cu", "Cu", "Cu", "Al", "Al", "Al", "Al", "Al", "Al", "Cu", "Cu", "Cu", "Al", "Al", "Al", "Al", "Al", "Al", "Cu", "Cu", "Cu"], "cartesian_positions_angstrom": [[4.652, 4.947, -17.096], [7.394, 2.106, -17.056], [1.822, 7.641, -17.002], [4.954, 2.584, -16.782], [2.275, 5.186, -16.631], [7.738, 8.044, -16.582], [2.5, 2.769, -16.642], [8.171, 5.663, -16.499], [5.404, 0.144, -16.452], [6.53, 4.071, -15.791], [3.796, 6.815, -15.672], [0.984, 1.142, -15.422], [0.544, 3.541, -15.385], [3.362, 0.96, -15.24], [6.132, 6.372, -14.943], [6.46, 1.746, -14.637], [1.613, 6.964, -14.603], [4.023, 6.284, -13.318], [4.388, 1.938, -13.238], [0.145, 2.046, -13.236], [8.048, 6.384, -13.17], [4.112, 4.131, -12.009], [8.28, 4.216, -11.894], [4.234, 8.267, -11.804], [0.029, 0.018, -11.695], [6.179, 4.16, -10.564], [2.072, 4.156, -10.56], [2.146, 8.305, -10.44], [6.25, 0.011, -10.384], [2.065, 2.106, -8.893], [2.101, 6.203, -8.886], [6.245, 6.193, -8.87], [6.199, 2.13, -8.868], [0.018, 6.215, -7.294], [8.297, 2.092, -7.298], [4.166, 6.219, -7.285], [4.131, 2.094, -7.282], [0.0, 0.0, -5.92], [8.308, 4.154, -5.92], [4.154, 0.0, -5.92], [4.154, 4.154, -5.92], [6.231, 8.308, -4.557], [6.231, 4.154, -4.557], [2.077, 0.0, -4.557], [2.077, 4.154, -4.557], [6.231, 6.231, -2.96], [6.231, 2.077, -2.96], [2.077, 6.231, -2.96], [2.077, 2.077, -2.96], [0.0, 6.231, -1.363], [8.308, 2.077, -1.363], [4.154, 6.231, -1.363], [4.154, 2.077, -1.363], [0.0, 0.0, 0.0], [8.308, 4.154, 0.0], [4.154, 0.0, 0.0], [4.154, 4.154, 0.0], [6.231, 8.308, 1.363], [6.231, 4.154, 1.363], [2.077, 0.0, 1.363], [2.077, 4.154, 1.363], [6.231, 6.231, 2.96], [6.231, 2.077, 2.96], [2.077, 6.231, 2.96], [2.077, 2.077, 2.96], [0.0, 6.231, 4.557], [8.308, 2.077, 4.557], [4.154, 6.231, 4.557], [4.154, 2.077, 4.557], [0.0, 0.0, 5.92], [8.308, 4.154, 5.92], [4.154, 0.0, 5.92], [4.154, 4.154, 5.92], [6.217, 8.322, 7.297], [6.222, 4.172, 7.304], [2.087, -0.024, 7.29], [2.092, 4.128, 7.29], [2.105, 6.202, 8.869], [2.11, 2.047, 8.874], [6.223, 2.092, 8.885], [6.176, 6.258, 8.895], [8.304, 6.159, 10.417], [0.022, 2.009, 10.454], [4.16, 2.139, 10.544], [4.122, 6.282, 10.577], [0.083, 8.212, 11.765], [8.288, 4.089, 11.772], [4.176, 0.092, 11.927], [4.071, 4.201, 11.946], [6.407, 7.94, 13.203], [6.237, 3.872, 13.25], [1.912, 4.356, 13.253], [2.035, 0.304, 13.352], [5.59, 1.669, 14.224], [6.461, 5.843, 14.795], [1.427, 2.501, 14.798], [4.07, 8.107, 15.004], [1.887, 6.046, 15.148], [7.454, 0.538, 15.446], [7.153, 2.98, 15.609], [4.679, 3.457, 15.617], [1.58, 0.129, 15.764], [4.216, 5.81, 15.897], [8.2, 6.825, 16.581], [5.468, 1.358, 16.73], [2.648, 4.107, 16.737], [0.248, 4.472, 16.798], [3.034, 1.69, 16.93], [5.768, 7.22, 17.051], [0.612, 2.044, 17.152], [6.159, 4.814, 17.214], [3.353, 7.612, 17.361], [7.199, 0.339, 18.281], [1.634, 5.852, 18.268], [4.426, 3.078, 18.32], [4.077, 5.514, 18.517], [6.888, 2.795, 18.418], [1.29, -0.019, 18.46], [1.935, 3.407, 18.976], [4.741, 0.669, 19.014], [7.531, 6.158, 18.946], [3.042, 7.28, 19.862], [5.844, 4.498, 19.841], [0.286, 1.737, 19.819], [1.382, 5.6, 20.702], [4.15, 2.837, 20.721], [6.932, 0.053, 20.704], [7.56, 3.461, 21.203], [2.009, 0.7, 21.211], [4.786, 6.23, 21.202], [4.458, 0.364, 21.415], [7.235, 5.911, 21.381], [1.686, 3.139, 21.398], [2.763, 6.981, 22.442], [5.542, 4.218, 22.432], [-0.004, 1.444, 22.442], [5.855, 1.763, 22.71], [0.313, 7.302, 22.716], [3.086, 4.533, 22.712], [0.634, 4.859, 22.981], [3.398, 2.076, 22.981], [6.174, 7.618, 22.982], [7.251, 3.162, 24.012], [1.712, 0.383, 24.032], [4.483, 5.933, 24.025], [4.16, 0.056, 24.22], [6.914, 5.602, 24.22], [1.38, 2.831, 24.214], [2.035, 6.241, 24.734], [4.779, 3.473, 24.694], [7.562, 0.697, 24.719], [3.12, 1.782, 25.566], [5.887, 7.326, 25.613], [0.351, 4.592, 25.558], [1.465, 0.105, 26.46], [4.231, 5.659, 26.461], [6.969, 2.94, 26.423], [7.639, 6.317, 26.977], [2.096, 3.548, 26.886], [4.829, 0.738, 26.969], [4.519, 3.217, 27.096], [7.315, 0.436, 27.133], [1.781, 5.987, 27.18]]}, "structure_relaxed_in_r2scan": {"lattice_angstrom": [[8.308, 0.0, 0.0], [0.0, 8.308, 0.0], [3.647, -0.695, 45.359]], "species": ["Cu", "Cu", "Cu", "Al", "Al", "Al", "Cu", "Cu", "Cu", "Cu", "Cu", "Cu", "Al", "Al", "Al", "Al", "Al", "As", "As", "As", "As", "Ga", "Ga", "Ga", "Ga", "As", "As", "As", "As", "In", "In", "In", "In", "As", "As", "As", "As", "Ga", "Ga", "Ga", "Ga", "As", "As", "As", "As", "In", "In", "In", "In", "As", "As", "As", "As", "Ga", "Ga", "Ga", "Ga", "As", "As", "As", "As", "In", "In", "In", "In", "As", "As", "As", "As", "Ga", "Ga", "Ga", "Ga", "As", "As", "As", "As", "In", "In", "In", "In", "As", "As", "As", "As", "Ga", "Ga", "Ga", "Ga", "As", "As", "As", "As", "Cu", "Al", "Al", "Al", "Al", "Al", "Cu", "Al", "Cu", "Cu", "Cu", "Cu", "Cu", "Al", "Al", "Al", "Cu", "Cu", "Cu", "Cu", "Cu", "Cu", "Al", "Al", "Al", "Al", "Al", "Al", "Cu", "Cu", "Cu", "Al", "Al", "Al", "Al", "Al", "Al", "Cu", "Cu", "Cu", "Cu", "Cu", "Cu", "Al", "Al", "Al", "Cu", "Cu", "Cu", "Cu", "Cu", "Cu", "Al", "Al", "Al", "Al", "Al", "Al", "Cu", "Cu", "Cu", "Al", "Al", "Al", "Al", "Al", "Al", "Cu", "Cu", "Cu"], "cartesian_positions_angstrom": [[4.724, 4.993, -17.117], [7.452, 2.141, -17.08], [1.906, 7.722, -17.021], [4.965, 2.599, -16.812], [2.314, 5.184, -16.682], [7.784, 8.049, -16.618], [2.491, 2.747, -16.683], [8.183, 5.644, -16.561], [5.433, 0.136, -16.465], [6.546, 4.067, -15.806], [3.822, 6.814, -15.68], [1.0, 1.148, -15.408], [0.566, 3.548, -15.425], [3.408, 0.976, -15.27], [6.17, 6.344, -14.95], [6.398, 1.786, -14.635], [1.597, 6.935, -14.648], [4.028, 6.28, -13.312], [4.34, 1.939, -13.205], [0.094, 1.994, -13.232], [8.052, 6.387, -13.153], [4.077, 4.123, -12.015], [8.264, 4.201, -11.909], [4.208, 8.256, -11.804], [0.006, 0.015, -11.678], [6.158, 4.152, -10.57], [2.049, 4.152, -10.55], [2.127, 8.299, -10.423], [6.227, 0.007, -10.372], [2.062, 2.101, -8.897], [2.089, 6.197, -8.889], [6.241, 6.183, -8.884], [6.193, 2.131, -8.877], [0.01, 6.214, -7.284], [8.292, 2.09, -7.292], [4.162, 6.216, -7.281], [4.128, 2.094, -7.275], [0.0, 0.0, -5.92], [8.308, 4.154, -5.92], [4.154, 0.0, -5.92], [4.154, 4.154, -5.92], [6.231, 8.308, -4.557], [6.231, 4.154, -4.557], [2.077, 0.0, -4.557], [2.077, 4.154, -4.557], [6.231, 6.231, -2.96], [6.231, 2.077, -2.96], [2.077, 6.231, -2.96], [2.077, 2.077, -2.96], [0.0, 6.231, -1.363], [8.308, 2.077, -1.363], [4.154, 6.231, -1.363], [4.154, 2.077, -1.363], [0.0, 0.0, 0.0], [8.308, 4.154, 0.0], [4.154, 0.0, 0.0], [4.154, 4.154, 0.0], [6.231, 8.308, 1.363], [6.231, 4.154, 1.363], [2.077, 0.0, 1.363], [2.077, 4.154, 1.363], [6.231, 6.231, 2.96], [6.231, 2.077, 2.96], [2.077, 6.231, 2.96], [2.077, 2.077, 2.96], [0.0, 6.231, 4.557], [8.308, 2.077, 4.557], [4.154, 6.231, 4.557], [4.154, 2.077, 4.557], [0.0, 0.0, 5.92], [8.308, 4.154, 5.92], [4.154, 0.0, 5.92], [4.154, 4.154, 5.92], [6.218, 8.333, 7.279], [6.225, 4.185, 7.287], [2.088, -0.017, 7.273], [2.092, 4.134, 7.268], [2.11, 6.205, 8.855], [2.123, 2.058, 8.865], [6.234, 2.106, 8.876], [6.19, 6.273, 8.887], [8.319, 6.186, 10.385], [0.035, 2.029, 10.414], [4.174, 2.177, 10.505], [4.131, 6.299, 10.531], [0.13, 8.244, 11.745], [8.294, 4.111, 11.736], [4.2, 0.115, 11.869], [4.078, 4.236, 11.944], [6.412, 7.954, 13.098], [6.271, 3.926, 13.223], [1.911, 4.415, 13.222], [2.082, 0.468, 13.261], [5.654, 1.679, 14.187], [6.44, 5.918, 14.764], [1.497, 2.576, 14.812], [4.058, 8.126, 15.024], [1.904, 6.002, 15.208], [7.448, 0.494, 15.424], [7.192, 2.988, 15.566], [4.673, 3.44, 15.604], [1.598, 0.127, 15.663], [4.249, 5.819, 15.851], [8.241, 6.847, 16.574], [5.513, 1.394, 16.719], [2.692, 4.144, 16.759], [0.261, 4.459, 16.793], [3.031, 1.674, 16.925], [5.779, 7.23, 17.028], [0.564, 1.977, 17.124], [6.132, 4.776, 17.213], [3.296, 7.556, 17.346], [7.178, 0.319, 18.329], [1.612, 5.831, 18.303], [4.413, 3.06, 18.33], [4.102, 5.531, 18.51], [6.916, 2.812, 18.438], [1.291, -0.014, 18.473], [1.914, 3.376, 18.967], [4.721, 0.633, 19.011], [7.503, 6.137, 18.944], [3.033, 7.261, 19.871], [5.831, 4.484, 19.85], [0.272, 1.718, 19.847], [1.375, 5.596, 20.735], [4.151, 2.826, 20.744], [6.929, 0.055, 20.744], [7.535, 3.432, 21.206], [1.99, 0.675, 21.214], [4.767, 6.209, 21.2], [4.46, 0.364, 21.416], [7.242, 5.912, 21.375], [1.693, 3.139, 21.377], [2.794, 7.009, 22.467], [5.571, 4.251, 22.457], [0.035, 1.476, 22.486], [5.848, 1.751, 22.742], [0.304, 7.294, 22.749], [3.075, 4.517, 22.746], [0.583, 4.805, 23.018], [3.347, 2.028, 23.018], [6.132, 7.563, 23.021], [7.222, 3.137, 24.093], [1.691, 0.354, 24.118], [4.46, 5.911, 24.102], [4.172, 0.067, 24.28], [6.919, 5.604, 24.287], [1.381, 2.832, 24.285], [2.015, 6.226, 24.777], [4.762, 3.44, 24.735], [7.543, 0.675, 24.757], [3.11, 1.774, 25.622], [5.876, 7.311, 25.676], [0.34, 4.589, 25.626], [1.444, 0.117, 26.549], [4.227, 5.656, 26.541], [6.97, 2.917, 26.5], [7.607, 6.289, 27.061], [2.046, 3.491, 26.963], [4.781, 0.707, 27.027], [4.497, 3.208, 27.148], [7.29, 0.427, 27.17], [1.763, 5.971, 27.242]]}}], "notes_on_the_results": {"notes": ["in cells 1, 2, 3 and 4 the two interfaces together are rich in the semiconductor's anions, as the search could choose among a face's endings and add atoms; a real contact with fewer to draw on could have another barrier", "the chemical potentials given are in the middle of the range that the two crystals allow; the search could add or remove atoms at those, as if from a reservoir, and the interface energy includes what that gained; had the two crystals been their only source, with pure elements left over, the same cells would give about 1.2 J/m², or less if those elements reacted in turn", "at electron barriers under 0.17 eV the Fermi level is inside r²SCAN's own conduction band, whose electrons may hold the barrier up", "the calculated gap is 0.2 to 0.4 eV narrower than the measured one"]}, "run_times": ["structure search with the learned potential PET-MAD, 4 runs (144 to 223 atoms): 572 to 1,065 s each on 16 vCPUs (AMD EPYC, Intel Xeon).", "r²SCAN relaxation in our DFT code, 2 runs (201 to 223 atoms): 156 to 306 s each on 60 vCPUs (AMD EPYC).", "r²SCAN single point in our DFT code (201 atoms): 540 s on 60 vCPUs (AMD EPYC).", "r²SCAN single point in our DFT code, 2 runs (163 to 223 atoms): 196 to 254 s each on 60 vCPUs (AMD EPYC).", "r²SCAN relaxation in our DFT code, 2 runs (144 to 163 atoms): 147 to 183 s each on 16 vCPUs (AMD EPYC).", "r²SCAN single point in our DFT code (144 atoms): 264 s on 16 vCPUs (AMD EPYC)."]}